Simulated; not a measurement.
{"formula": "Sr6GaN5", "space_group": "P6_3/mcm", "property": "surface energy and band edges", "of": {"face": "(1 0 -1 1)", "terminations": ["Sr, with N at 0.26 Å, SrN at 0.97 Å, Sr (out of SrN) at 1.31 Å and Sr at 1.80 Å beneath it as cut", "N (out of SrN), with Sr at 0.83 Å and GaN at 1.50 Å beneath it as cut"]}, "method": {"name": "r²SCAN on a slab", "program": "dft"}, "notes": ["The cut isn't flat, but goes round some atoms.", "The cut breaks 16.9 Sr–N (2.59 to 2.92 Å) bonds per nm², for the two new faces together.", "The slab's two sides differ, so its energy and stress are their means, and any pair of numbers is in the order of the terminations.", "The slab is bare and stoichiometric. A learned potential (PET-OMat) chose its cut."], "caution": "Some of these results are doubtful; see the notes after them.", "values": {"mean_surface_energy_J_per_m2": null, "ionisation_energy_eV": null, "electron_affinity_eV": null}, "structure": {"cell": {"a": 6.671, "c": 12.989}, "sites": [["Sr", "12k", 0.4077, 0, 0.1241], ["Ga", "2a", 0, 0, 0.25], ["N", "4d", "1/3", "2/3", 0], ["N", "6g", 0.7161, 0, 0.25]], "relaxed_in": "r²SCAN", "starting_structure": "a measured one from the Crystallography Open Database", "slab": {"atoms": 72, "thickness_A": 15.8, "surface_cell": {"a": 6.67, "b": 14.6, "gamma": 76.8}}}, "ground_state": {"method": "r²SCAN", "program": "dft", "energy_above_hull_meV_per_atom": 0, "magnetic_order": "none"}, "notes_on_the_results": {"notes": ["Those differ slightly, which adds to the error of any difference between the runs, and can by itself fail a check.", "As cut, the slab has an electric field inside, from a polar cut or from charge that passes between its sides, and it wasn't relaxed. Another termination of this face needn't have one. Such a field tilts a slab's levels, and makes its energy depend on its thickness. So its figures are unreliable, and none is given as a value.", "The remaining notes are on the crystal's structure and ground state.", "At its size, the gap in r²SCAN is typically 20 to 40% too narrow, by our tests, and can be under half the real one."], "on_the_method": {"known_error": "None applies, since it gives no value."}}, "run_times": {"this_property": ["The learned potential PET-OMat, first guess at the structure, which DFT may not use (24 atoms): 17 s on 4 vCPUs (AMD EPYC).", "The learned potential PET-OMat, screening and relaxations of candidate slabs, 4 runs: from 85 s (at most 128 atoms, 1 face) to 8.4 min (at most 128 atoms, 12 faces) on 16 vCPUs (AMD EPYC), summing to 15 min.", "r²SCAN relaxation in a fixed cell, 8 runs (cell with vacuum): from 48 s (48 atoms, 8 k-points, 5 steps) to 3.0 min (144 atoms, 4 k-points, 7 steps) on 16 vCPUs (AMD EPYC), summing to 13 min.", "r²SCAN single point, 20 runs: from 17 s (72 atoms, 3 k-points, cell with vacuum) to 4.9 min (96 atoms, 45 k-points, cell with vacuum) on 16 vCPUs (AMD EPYC), summing to 30 min.", "r²SCAN single point, 2 runs (24 atoms): 45 s (70 k-points) and 56 s (80 k-points) on 4 vCPUs (AMD EPYC).", "r²SCAN single point with band energies, 3 runs (cell with vacuum): from 2.0 min (72 atoms, 10 k-points, bands at 17 k-points) to 4.9 min (144 atoms, 5 k-points, bands at 10 k-points) on 16 vCPUs (AMD EPYC), summing to 10 min.", "r²SCAN single point with band energies, 2 runs (24 atoms, bands at 1 k-point): 15 s (48 k-points) and 17 s (75 k-points) on 4 vCPUs (AMD EPYC).", "HSE06 single point with band energies (24 atoms, 48 k-points, bands at 1 k-point): 36 s on 16 vCPUs (AMD EPYC).", "HSE06 single point, 4 runs (cell with vacuum): from 2.4 min (48 atoms, 6 k-points) to 5.8 min (96 atoms, 3 k-points) on 16 vCPUs (AMD EPYC), summing to 14 min.", "r²SCAN relaxation in a fixed cell (96 atoms, 24 k-points, cell with vacuum, 5 steps): 50 min on 16 vCPUs (AMD EPYC).", "r²SCAN single point, 2 runs (cell with vacuum): 54 s (48 atoms, 6 k-points) and 17 min (96 atoms, 45 k-points) on 16 vCPUs (AMD EPYC).", "r²SCAN single point with band energies (96 atoms, 45 k-points, bands at 14 k-points, cell with vacuum): 32 min on 16 vCPUs (AMD EPYC).", "Together these used 49 vCPU-hours.", "These runs were for 5 cuts of its faces together."]}}